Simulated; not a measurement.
{"formula": "Ho2LuN3", "space_group": "P-3m1", "property": "band gap", "method": {"name": "HSE06, without phonons or spin–orbit coupling", "program": "our DFT code", "known_error": "In our tests on six semiconductors with 4f electrons in the core, HSE06's gap was narrower than the measured one, mostly an edge of absorption, by 0.35 eV on average and by up to 0.6."}, "notes": ["Real 4f levels can lie within the gap, and absorb light below it.", "The remaining notes are on the crystal's structure and ground state.", "Ho is calculated as trivalent, with its 4f electrons held in the core, so their moment and levels are left out. Its PAW file is pslibrary's, regenerated with an added f projector that was set by agreement with VASP."], "structure": {"cell": {"a": 3.404, "c": 8.337}, "sites": [["Ho", "2d", "1/3", "2/3", 0.3314], ["Lu", "1a", 0, 0, 0], ["N", "1b", 0, 0, 0.5], ["N", "2d", "1/3", "2/3", 0.8373]], "relaxed_in": "r²SCAN", "starting_structure": "a calculated one from the Open Quantum Materials Database"}, "values": {"band_gap_eV": 0.87, "gap_type": "indirect", "valence_top_at": "Γ", "conduction_bottom_at": "M", "least_direct_gap_eV": 1.43, "least_direct_gap_at": "M"}, "ground_state": {"method": "r²SCAN", "program": "our DFT code", "energy_above_hull_meV_per_atom": 4, "band_gap_eV": 0.33, "magnetic_order_without_4f_moments": "none"}, "run_times": {"this_property": ["Our DFT code, HSE06 single point with band energies (6 atoms, 243 k-points, bands at 2 k-points): 89 s on 16 vCPUs (Intel Xeon)."]}}